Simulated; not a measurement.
{"formula": "Sr4RhNbO8", "space_group": "Cmmm", "property": "band gap under pressure", "method": {"name": "r²SCAN, from cells of slightly less and more volume with the shape and atoms relaxed, at 0 K", "program": "dft", "known_error": "In our tests of r²SCAN on nine mostly stiff crystals without moments, the gap's dE/d ln V was on average 1.0 eV from the measured one and its dE/dP 7 meV per GPa, though a soft crystal's error per GPa can be many times that."}, "notes": ["The remaining notes are on the crystal's structure and ground state.", "In our tests on compounds of Rh, Ir, Pd, Pt or Au with oxygen or a halogen, the gap in r²SCAN was typically 30 to 50% narrower than HSE06's, which may itself be too wide."], "structure": {"cell": {"a": 5.567, "b": 12.711, "c": 5.559}, "sites": [["Sr", "4i", 0, 0.3524, 0], ["Sr", "4j", 0, 0.1453, 0.5], ["Rh", "2a", 0, 0, 0], ["Nb", "2c", 0.5, 0, 0.5], ["O", "4i", 0, 0.1641, 0], ["O", "4j", 0, 0.3395, 0.5], ["O", "8o", 0.2527, 0, 0.2535]], "relaxed_in": "r²SCAN", "starting_structure": "a guess, made by putting other elements into another crystal's structure, and relaxing or resizing it with learned potentials"}, "values": {"gap_slope_with_pressure_meV_per_GPa": 25.6, "gap_slope_with_log_volume_eV": -3.6, "least_direct_gap_slope_with_log_volume_eV": -5.08, "hydrostatic_bulk_modulus_GPa": 141}, "ground_state": {"method": "r²SCAN", "program": "dft", "energy_above_hull_meV_per_atom": 0, "band_gap_eV": 1.74, "magnetic_order": "none"}, "notes_on_the_results": {"notes": ["With 2% less and more volume (steps of 0.02 in ln V), and the shape and atoms relaxed, the pressure changes by +2.95 and −2.68 GPa, which is a bulk modulus of 141 GPa. Each 1% of volume changes a by 0.31%, b by 0.37% and c by 0.32%.", "The r²SCAN gap changes by +74 meV when squeezed and by −70 meV when stretched, so dE/d ln V is −3.60 eV and dE/dP is 25.6 meV per GPa.", "The least direct gap changes by +103 meV when squeezed and by −101 meV when stretched, so its dE/d ln V is −5.08 eV and its dE/dP is 36.1 meV per GPa."]}, "run_times": {"this_property": ["r²SCAN relaxation in a fixed cell, 6 runs (14 atoms, 200 k-points): from 10 s (1 step) to 15 s (5 steps) on 16 vCPUs (AMD EPYC), summing to 74 s.", "r²SCAN single point with band energies, 3 runs (14 atoms, 48 k-points, bands at 47 k-points): 18 to 20 s each on 4 vCPUs (AMD EPYC), summing to 58 s.", "Together these used 24 vCPU-minutes."]}}